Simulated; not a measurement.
{"material": "amorphous Ga₀.₆Mg₀.₄O₁.₁₁N₀.₁₂ on GaN", "family": "amorphous insulators on GaN and silicon carbide", "design": {"channel": "GaN", "host": "Ga", "guest": "Mg", "share": 0.4, "nitrogen": 0.1}, "what": "one periodic stack of amorphous Ga₀.₆Mg₀.₄O₁.₁₁N₀.₁₂ and GaN(0001), with two interfaces", "formula": "Ga156Mg24H18N128O75", "method": "Quenched from the melt with the learned potential PET-MAD, and partly relaxed in r²SCAN with the channel's inner planes held. The barriers use this stack's line-up, HSE06 edges for the channel, and dielectric-dependent PBE0 edges for the vibrating glass. The channel is two mirrored halves, whose backs are capped with hydrogen and face each other across a gap.", "check_against_measurements": {"summary": "Barriers for holes were compared with 18 photoemission values from three groups, mostly of simple oxides on GaN. A change of insulator within one group's values was 0.63 eV off, against 1.03 eV for predicting no change, but among the metal oxides alone it was hardly better than predicting no change. Barriers for electrons failed the same check (1.6 eV off, no better than no change), and oxynitrides, the interface's own dipole and the other properties are unchecked.", "properties": {"barrier for holes": {"bar": "missed, with an error in a change of 0.63 eV, where 0.5 was allowed and predicting no change gives 1.03", "least_change_taken_as_resolved": "0.65 eV"}}, "failed": {"barrier for electrons": "an error in a change of 1.63 eV, against a bar of 0.50 and 1.60 for predicting no change"}}, "known_limit": "Against 12 measured cases on GaN and SiC, ten of this method's conduction edges were within about 0.8 eV, as often high as low. MgO's was about 3 eV too low, and that of an oxide of Al and Ti 1.5 eV too high. So a change in the barrier for electrons between insulators was no better than predicting none.", "caveats": ["By our own rule, a cell is partly crystallised if its cations' strongest Bragg peak is over half a perfect crystal's. Glassy ones have 0.15 to 0.4 of it, and some lie between.", "The hybrid's gaps of these glasses can miss those of real films by about 2 eV either way. Silica's is 9.9 eV against a measured 8.9 (Afanas'ev and Stesmans, 2000), and MgO's barriers on GaN are 2.3 eV for holes and 0.1 for electrons, against a measured 1.2 and 2.8 (Supardan and colleagues, 2019)."], "against_photoemission": "This very pair wasn't compared. In the check's Ga₂O₃ on GaN, the insulator's conduction edge over the channel's valence edge is 0.38 eV below one group's measured value, and the barrier for holes is within 0.1 eV of one group's measured value. Nitrogen moves the valence edge, and this design may miss by another amount.", "quench_ps": 13.8, "partly_crystallised": false, "strongest_bragg_peak_of_the_cations": 0.245, "barriers_ev": {"electrons": 1.012, "holes": 0.303}, "r2scan_gap_at_one_k_point_ev": 1.733, "largest_force_left_ev_angstrom": 0.054, "structure_from_learned_potential": {"lattice_angstrom": [[9.567, 5.524, 0.0], [-9.567, 5.524, 0.0], [0.0, 0.0, 47.9]], "sites_fractional": [["Ga", 0.9976, 0.4977, 0.5854], ["Ga", 0.1688, 0.8343, 0.5875], ["Ga", 0.9969, 0.9963, 0.5852], ["Ga", 0.1672, 0.3324, 0.5853], ["Ga", 0.3331, 0.662, 0.5868], ["Ga", 0.3313, 0.1608, 0.5852], ["Ga", 0.5011, 0.4985, 0.5848], ["Ga", 0.6632, 0.8317, 0.5872], ["Ga", 0.5, 0.9975, 0.5864], ["Ga", 0.6672, 0.3299, 0.5836], ["Ga", 0.8318, 0.6652, 0.5831], ["Ga", 0.8358, 0.1661, 0.5844], ["N", 0.1676, 0.6657, 0.5737], ["N", 0.3343, 0.9959, 0.5721], ["N", 0.165, 0.1639, 0.5726], ["N", 0.3334, 0.4986, 0.5722], ["N", 0.4972, 0.8292, 0.5732], ["N", 0.4999, 0.3299, 0.5721], ["N", 0.6651, 0.6672, 0.5719], ["N", 0.8296, 0.9962, 0.572], ["N", 0.6666, 0.1637, 0.572], ["N", 0.8316, 0.4977, 0.5715], ["N", 0.0023, 0.8321, 0.5724], ["N", 0.0015, 0.3341, 0.5719], ["Ga", 0.1674, 0.6672, 0.5323], ["Ga", 0.3335, 0.9991, 0.5316], ["Ga", 0.1664, 0.1663, 0.5316], ["Ga", 0.3332, 0.5002, 0.5315], ["Ga", 0.4998, 0.8326, 0.532], ["Ga", 0.4998, 0.3329, 0.5313], ["Ga", 0.666, 0.6672, 0.5313], ["Ga", 0.8324, 0.9989, 0.5315], ["Ga", 0.6663, 0.1657, 0.5313], ["Ga", 0.8334, 0.4996, 0.5309], ["Ga", 0.0014, 0.8338, 0.5315], ["Ga", 0.0004, 0.3337, 0.5313], ["N", 0.0, 0.5, 0.5182], ["N", 0.1667, 0.8333, 0.5182], ["N", 0.0, 0.0, 0.5182], ["N", 0.1667, 0.3333, 0.5182], ["N", 0.3333, 0.6667, 0.5182], ["N", 0.3333, 0.1667, 0.5182], ["N", 0.5, 0.5, 0.5182], ["N", 0.6667, 0.8333, 0.5182], ["N", 0.5, 0.0, 0.5182], ["N", 0.6667, 0.3333, 0.5182], ["N", 0.8333, 0.6667, 0.5182], ["N", 0.8333, 0.1667, 0.5182], ["Ga", 0.0, 0.5, 0.4773], ["Ga", 0.1667, 0.8333, 0.4773], ["Ga", 0.0, 0.0, 0.4773], ["Ga", 0.1667, 0.3333, 0.4773], ["Ga", 0.3333, 0.6667, 0.4773], ["Ga", 0.3333, 0.1667, 0.4773], ["Ga", 0.5, 0.5, 0.4773], ["Ga", 0.6667, 0.8333, 0.4773], ["Ga", 0.5, 0.0, 0.4773], ["Ga", 0.6667, 0.3333, 0.4773], ["Ga", 0.8333, 0.6667, 0.4773], ["Ga", 0.8333, 0.1667, 0.4773], ["N", 0.1667, 0.6667, 0.4639], ["N", 0.3333, 1.0, 0.4639], ["N", 0.1667, 0.1667, 0.4639], ["N", 0.3333, 0.5, 0.4639], ["N", 0.5, 0.8333, 0.4639], ["N", 0.5, 0.3333, 0.4639], ["N", 0.6667, 0.6667, 0.4639], ["N", 0.8333, 1.0, 0.4639], ["N", 0.6667, 0.1667, 0.4639], ["N", 0.8333, 0.5, 0.4639], ["N", 0.0, 0.8333, 0.4639], ["N", 1.0, 0.3333, 0.4639], ["Ga", 0.1667, 0.6667, 0.4231], ["Ga", 0.3333, 1.0, 0.4231], ["Ga", 0.1667, 0.1667, 0.4231], ["Ga", 0.3333, 0.5, 0.4231], ["Ga", 0.5, 0.8333, 0.4231], ["Ga", 0.5, 0.3333, 0.4231], ["Ga", 0.6667, 0.6667, 0.4231], ["Ga", 0.8333, 1.0, 0.4231], ["Ga", 0.6667, 0.1667, 0.4231], ["Ga", 0.8333, 0.5, 0.4231], ["Ga", 0.0, 0.8333, 0.4231], ["Ga", 1.0, 0.3333, 0.4231], ["N", 0.0, 0.5, 0.4097], ["N", 0.1667, 0.8333, 0.4097], ["N", 0.0, 0.0, 0.4097], ["N", 0.1667, 0.3333, 0.4097], ["N", 0.3333, 0.6667, 0.4097], ["N", 0.3333, 0.1667, 0.4097], ["N", 0.5, 0.5, 0.4097], ["N", 0.6667, 0.8333, 0.4097], ["N", 0.5, 0.0, 0.4097], ["N", 0.6667, 0.3333, 0.4097], ["N", 0.8333, 0.6667, 0.4097], ["N", 0.8333, 0.1667, 0.4097], ["Ga", 0.0, 0.5, 0.3689], ["Ga", 0.1667, 0.8333, 0.3689], ["Ga", 0.0, 0.0, 0.3689], ["Ga", 0.1667, 0.3333, 0.3689], ["Ga", 0.3333, 0.6667, 0.3689], ["Ga", 0.3333, 0.1667, 0.3689], ["Ga", 0.5, 0.5, 0.3689], ["Ga", 0.6667, 0.8333, 0.3689], ["Ga", 0.5, 0.0, 0.3689], ["Ga", 0.6667, 0.3333, 0.3689], ["Ga", 0.8333, 0.6667, 0.3689], ["Ga", 0.8333, 0.1667, 0.3689], ["N", 0.1667, 0.6667, 0.3555], ["N", 0.3333, 1.0, 0.3555], ["N", 0.1667, 0.1667, 0.3555], ["N", 0.3333, 0.5, 0.3555], ["N", 0.5, 0.8333, 0.3555], ["N", 0.5, 0.3333, 0.3555], ["N", 0.6667, 0.6667, 0.3555], ["N", 0.8333, 1.0, 0.3555], ["N", 0.6667, 0.1667, 0.3555], ["N", 0.8333, 0.5, 0.3555], ["N", 0.0, 0.8333, 0.3555], ["N", 1.0, 0.3333, 0.3555], ["H", 0.3333, 1.0, 0.3342], ["H", 0.1667, 0.1667, 0.3342], ["H", 0.3333, 0.5, 0.3342], ["H", 0.5, 0.8333, 0.3342], ["H", 0.6667, 0.6667, 0.3342], ["H", 0.6667, 0.1667, 0.3342], ["H", 0.8333, 0.5, 0.3342], ["H", 0.0, 0.8333, 0.3342], ["H", 1.0, 0.3333, 0.3342], ["Ga", 0.001, 0.5, 0.0011], ["Ga", 0.1653, 0.8314, 0.0023], ["Ga", 0.9977, 0.9988, 0.9995], ["Ga", 0.171, 0.3334, 0.9989], ["Ga", 0.332, 0.6645, 0.0003], ["Ga", 0.3342, 0.163, 0.9982], ["Ga", 0.5051, 0.498, 0.9983], ["Ga", 0.6604, 0.8275, 0.9985], ["Ga", 0.5006, 0.9987, 0.0035], ["Ga", 0.6696, 0.3338, 0.0028], ["Ga", 0.8338, 0.6648, 0.0023], ["Ga", 0.8338, 0.164, 0.0018], ["N", 0.1673, 0.6649, 0.0142], ["N", 0.3327, 0.0002, 0.014], ["N", 0.1686, 0.1648, 0.0121], ["N", 0.3367, 0.4994, 0.0127], ["N", 0.4974, 0.8295, 0.0137], ["N", 0.4982, 0.3286, 0.0127], ["N", 0.6659, 0.6649, 0.0138], ["N", 0.8299, 0.995, 0.0134], ["N", 0.6688, 0.1665, 0.0148], ["N", 0.8356, 0.499, 0.0149], ["N", 0.9996, 0.8342, 0.0136], ["N", 0.0031, 0.3324, 0.0125], ["Ga", 0.1672, 0.6663, 0.0547], ["Ga", 0.3332, 0.001, 0.0547], ["Ga", 0.1672, 0.1665, 0.0535], ["Ga", 0.3342, 0.4999, 0.0537], ["Ga", 0.5001, 0.832, 0.0545], ["Ga", 0.4989, 0.3329, 0.054], ["Ga", 0.6659, 0.6665, 0.0541], ["Ga", 0.8326, 0.9984, 0.0541], ["Ga", 0.6674, 0.1669, 0.0552], ["Ga", 0.834, 0.5002, 0.0552], ["Ga", 0.9998, 0.834, 0.0545], ["Ga", 0.001, 0.3333, 0.0541], ["N", 0.0, 0.5, 0.0676], ["N", 0.1667, 0.8333, 0.0676], ["N", 0.0, 0.0, 0.0676], ["N", 0.1667, 0.3333, 0.0676], ["N", 0.3333, 0.6667, 0.0676], ["N", 0.3333, 0.1667, 0.0676], ["N", 0.5, 0.5, 0.0676], ["N", 0.6667, 0.8333, 0.0676], ["N", 0.5, 0.0, 0.0676], ["N", 0.6667, 0.3333, 0.0676], ["N", 0.8333, 0.6667, 0.0676], ["N", 0.8333, 0.1667, 0.0676], ["Ga", 0.0, 0.5, 0.1084], ["Ga", 0.1667, 0.8333, 0.1084], ["Ga", 0.0, 0.0, 0.1084], ["Ga", 0.1667, 0.3333, 0.1084], ["Ga", 0.3333, 0.6667, 0.1084], ["Ga", 0.3333, 0.1667, 0.1084], ["Ga", 0.5, 0.5, 0.1084], ["Ga", 0.6667, 0.8333, 0.1084], ["Ga", 0.5, 0.0, 0.1084], ["Ga", 0.6667, 0.3333, 0.1084], ["Ga", 0.8333, 0.6667, 0.1084], ["Ga", 0.8333, 0.1667, 0.1084], ["N", 0.1667, 0.6667, 0.1218], ["N", 0.3333, 1.0, 0.1218], ["N", 0.1667, 0.1667, 0.1218], ["N", 0.3333, 0.5, 0.1218], ["N", 0.5, 0.8333, 0.1218], ["N", 0.5, 0.3333, 0.1218], ["N", 0.6667, 0.6667, 0.1218], ["N", 0.8333, 1.0, 0.1218], ["N", 0.6667, 0.1667, 0.1218], ["N", 0.8333, 0.5, 0.1218], ["N", 0.0, 0.8333, 0.1218], ["N", 1.0, 0.3333, 0.1218], ["Ga", 0.1667, 0.6667, 0.1627], ["Ga", 0.3333, 1.0, 0.1627], ["Ga", 0.1667, 0.1667, 0.1627], ["Ga", 0.3333, 0.5, 0.1627], ["Ga", 0.5, 0.8333, 0.1627], ["Ga", 0.5, 0.3333, 0.1627], ["Ga", 0.6667, 0.6667, 0.1627], ["Ga", 0.8333, 1.0, 0.1627], ["Ga", 0.6667, 0.1667, 0.1627], ["Ga", 0.8333, 0.5, 0.1627], ["Ga", 0.0, 0.8333, 0.1627], ["Ga", 1.0, 0.3333, 0.1627], ["N", 0.0, 0.5, 0.176], ["N", 0.1667, 0.8333, 0.176], ["N", 0.0, 0.0, 0.176], ["N", 0.1667, 0.3333, 0.176], ["N", 0.3333, 0.6667, 0.176], ["N", 0.3333, 0.1667, 0.176], ["N", 0.5, 0.5, 0.176], ["N", 0.6667, 0.8333, 0.176], ["N", 0.5, 0.0, 0.176], ["N", 0.6667, 0.3333, 0.176], ["N", 0.8333, 0.6667, 0.176], ["N", 0.8333, 0.1667, 0.176], ["Ga", 0.0, 0.5, 0.2169], ["Ga", 0.1667, 0.8333, 0.2169], ["Ga", 0.0, 0.0, 0.2169], ["Ga", 0.1667, 0.3333, 0.2169], ["Ga", 0.3333, 0.6667, 0.2169], ["Ga", 0.3333, 0.1667, 0.2169], ["Ga", 0.5, 0.5, 0.2169], ["Ga", 0.6667, 0.8333, 0.2169], ["Ga", 0.5, 0.0, 0.2169], ["Ga", 0.6667, 0.3333, 0.2169], ["Ga", 0.8333, 0.6667, 0.2169], ["Ga", 0.8333, 0.1667, 0.2169], ["N", 0.1667, 0.6667, 0.2302], ["N", 0.3333, 1.0, 0.2302], ["N", 0.1667, 0.1667, 0.2302], ["N", 0.3333, 0.5, 0.2302], ["N", 0.5, 0.8333, 0.2302], ["N", 0.5, 0.3333, 0.2302], ["N", 0.6667, 0.6667, 0.2302], ["N", 0.8333, 1.0, 0.2302], ["N", 0.6667, 0.1667, 0.2302], ["N", 0.8333, 0.5, 0.2302], ["N", 0.0, 0.8333, 0.2302], ["N", 1.0, 0.3333, 0.2302], ["H", 0.3333, 1.0, 0.2515], ["H", 0.1667, 0.1667, 0.2515], ["H", 0.3333, 0.5, 0.2515], ["H", 0.5, 0.8333, 0.2515], ["H", 0.6667, 0.6667, 0.2515], ["H", 0.6667, 0.1667, 0.2515], ["H", 0.8333, 0.5, 0.2515], ["H", 0.0, 0.8333, 0.2515], ["H", 1.0, 0.3333, 0.2515], ["Ga", 0.3518, 0.5003, 0.9468], ["O", 0.7999, 0.5082, 0.6751], ["N", 0.4454, 0.3334, 0.8947], ["O", 0.313, 0.6462, 0.9604], ["O", 0.3314, 0.6463, 0.6272], ["Mg", 0.4723, 0.7849, 0.9246], ["O", 0.0739, 0.8424, 0.7715], ["O", 0.8625, 0.8153, 0.6732], ["N", 0.8899, 0.5699, 0.7977], ["O", 0.5438, 0.1172, 0.7275], ["Mg", 0.5772, 0.0928, 0.8227], ["Ga", 0.6739, 0.8057, 0.7395], ["Ga", 0.9102, 0.0785, 0.7568], ["O", 0.5606, 0.1188, 0.8629], ["O", 0.1828, 0.0648, 0.6723], ["O", 0.1662, 0.3355, 0.624], ["O", 0.0871, 0.2053, 0.7508], ["O", 0.4018, 0.585, 0.9124], ["Ga", 0.2463, 0.9683, 0.7944], ["O", 0.3815, 0.5609, 0.8531], ["Ga", 0.6683, 0.1676, 0.9493], ["N", 0.9724, 0.734, 0.8662], ["O", 0.0805, 0.9303, 0.818], ["O", 0.8028, 0.0123, 0.9111], ["Mg", 0.5023, 0.3216, 0.6389], ["O", 0.3474, 0.1511, 0.6228], ["O", 0.2271, 0.8115, 0.7285], ["Ga", 0.8187, 0.9858, 0.9478], ["O", 0.8474, 0.1827, 0.6229], ["O", 0.3554, 0.4259, 0.6742], ["Ga", 0.4865, 0.2189, 0.7488], ["Mg", 0.4288, 0.5692, 0.7039], ["O", 0.663, 0.3591, 0.763], ["Mg", 0.4965, 0.8254, 0.6487], ["Mg", 0.8927, 0.3561, 0.8509], ["N", 0.5149, 0.4975, 0.9584], ["Mg", 0.3314, 0.2484, 0.6888], ["O", 0.7975, 0.4668, 0.8605], ["O", 0.8582, 0.2151, 0.8768], ["Mg", 0.6967, 0.1433, 0.752], ["O", 0.7817, 0.7635, 0.7652], ["Ga", 0.1722, 0.6819, 0.9435], ["O", 0.0544, 0.3541, 0.8285], ["O", 0.3356, 0.1558, 0.7758], ["O", 0.0052, 0.5274, 0.9626], ["Ga", 0.951, 0.1274, 0.8866], ["Ga", 0.1271, 0.7243, 0.882], ["Mg", 0.618, 0.3, 0.8816], ["Ga", 0.9296, 0.8598, 0.7913], ["O", 0.1515, 0.5321, 0.77], ["O", 0.0588, 0.6165, 0.9124], ["O", 0.8178, 0.6594, 0.6219], ["Ga", 0.7269, 0.8895, 0.8164], ["O", 0.366, 0.9376, 0.6733], ["Ga", 0.3312, 0.4758, 0.6398], ["O", 0.7781, 0.73, 0.9136], ["O", 0.0093, 0.9377, 0.723], ["Ga", 0.272, 0.2099, 0.8785], ["O", 0.6812, 0.3295, 0.6244], ["Mg", 0.5777, 0.5681, 0.8261], ["Ga", 0.0408, 0.926, 0.8553], ["O", 0.188, 0.84, 0.6261], ["Ga", 0.7291, 0.3864, 0.7998], ["O", 0.3258, 0.8454, 0.9216], ["Mg", 0.5269, 0.3367, 0.935], ["Mg", 0.1592, 0.658, 0.6412], ["O", 0.9535, 0.1142, 0.6782], ["Ga", 0.9178, 0.2219, 0.8037], ["Mg", 0.2794, 0.286, 0.7522], ["O", 0.7732, 0.7455, 0.8208], ["O", 0.7327, 0.462, 0.9149], ["O", 0.5603, 0.8478, 0.8863], ["O", 0.4049, 0.284, 0.7257], ["Ga", 0.4658, 0.8659, 0.787], ["O", 0.5063, 0.0175, 0.965], ["Ga", 0.441, 0.7598, 0.8556], ["Ga", 0.8823, 0.6245, 0.8335], ["Mg", 0.782, 0.6505, 0.6971], ["O", 0.8116, 0.146, 0.9627], ["O", 0.3633, 0.4714, 0.7976], ["Ga", 0.6871, 0.161, 0.6379], ["Mg", 0.004, 0.1684, 0.6399], ["O", 0.5847, 0.397, 0.8182], ["Ga", 0.3421, 0.9805, 0.9463], ["O", 0.2857, 0.7861, 0.8618], ["N", 0.6549, 0.821, 0.9586], ["Mg", 0.0989, 0.6659, 0.7804], ["N", 0.8825, 0.0257, 0.7969], ["Ga", 0.6807, 0.6693, 0.9466], ["O", 0.6811, 0.1169, 0.6755], ["Ga", 0.8317, 0.5133, 0.6388], ["Mg", 0.7806, 0.5806, 0.7584], ["Mg", 0.9441, 0.5046, 0.6993], ["O", 0.8227, 0.6443, 0.964], ["O", 0.7737, 0.2588, 0.8183], ["O", 0.4833, 0.4751, 0.6227], ["O", 0.9094, 0.6315, 0.7265], ["Mg", 0.3937, 0.2452, 0.8141], ["O", 0.8879, 0.2482, 0.7677], ["Mg", 0.3604, 0.9943, 0.8601], ["Ga", 0.8211, 0.8205, 0.6373], ["O", 0.9923, 0.0228, 0.961], ["Ga", 0.066, 0.8159, 0.7321], ["O", 0.1254, 0.1941, 0.9018], ["O", 0.1819, 0.8347, 0.9641], ["O", 0.3022, 0.4665, 0.7356], ["O", 0.9707, 0.9866, 0.6233], ["Ga", 0.2745, 0.0039, 0.6484], ["N", 0.5509, 0.8624, 0.8245], ["O", 0.9202, 0.323, 0.7124], ["O", 0.9052, 0.9716, 0.8637], ["O", 0.6899, 0.3369, 0.9637], ["O", 0.9863, 0.5188, 0.6235], ["O", 0.5984, 0.1673, 0.9159], ["Ga", 0.8315, 0.1389, 0.7002], ["O", 0.2829, 0.8183, 0.7931], ["O", 0.6275, 0.655, 0.717], ["N", 0.7581, 0.0042, 0.732], ["Ga", 0.5132, 0.1005, 0.6903], ["O", 0.533, 0.0011, 0.6246], ["O", 0.6401, 0.6181, 0.8684], ["O", 0.3779, 0.0647, 0.8229], ["O", 0.4272, 0.7352, 0.6866], ["Ga", 0.3316, 0.5689, 0.767], ["Ga", 0.4623, 0.508, 0.8847], ["O", 0.479, 0.2223, 0.6723], ["O", 0.6594, 0.8195, 0.6264], ["O", 0.3324, 0.1437, 0.9561], ["Ga", 0.244, 0.4126, 0.8283], ["Ga", 0.7931, 0.6071, 0.8877], ["O", 0.4952, 0.7471, 0.7635], ["Mg", 0.16, 0.1651, 0.9414], ["Mg", 0.0635, 0.37, 0.7434], ["O", 0.1998, 0.3389, 0.9603], ["Ga", 0.8461, 0.5079, 0.9456], ["Mg", 0.6636, 0.0678, 0.8886], ["O", 0.2689, 0.2686, 0.8418], ["O", 0.2087, 0.0178, 0.8759], ["Ga", 0.0054, 0.9835, 0.6873], ["Ga", 0.2836, 0.767, 0.6964], ["O", 0.1223, 0.6291, 0.6802], ["Mg", 0.7334, 0.8311, 0.8859], ["O", 0.5713, 0.0532, 0.7827]]}, "structure_after_r2scan": {"lattice_angstrom": [[9.567, 5.524, 0.0], [-9.567, 5.524, 0.0], [0.0, 0.0, 47.9]], "sites_fractional": [["Ga", 0.9978, 0.4988, 0.5856], ["Ga", 0.1697, 0.836, 0.5873], ["Ga", 0.997, 0.9972, 0.5852], ["Ga", 0.1671, 0.3329, 0.5854], ["Ga", 0.333, 0.6628, 0.5866], ["Ga", 0.3324, 0.1619, 0.5849], ["Ga", 0.5008, 0.4994, 0.5848], ["Ga", 0.6638, 0.8323, 0.5873], ["Ga", 0.5005, 0.9984, 0.5866], ["Ga", 0.668, 0.3311, 0.5839], ["Ga", 0.8324, 0.6661, 0.5835], ["Ga", 0.8355, 0.1666, 0.5849], ["N", 0.1676, 0.6666, 0.5735], ["N", 0.3353, 0.9968, 0.5719], ["N", 0.1654, 0.1644, 0.5725], ["N", 0.3333, 0.4992, 0.572], ["N", 0.4977, 0.8301, 0.5733], ["N", 0.5011, 0.3317, 0.572], ["N", 0.6656, 0.6679, 0.5719], ["N", 0.8296, 0.9974, 0.572], ["N", 0.6669, 0.1647, 0.5721], ["N", 0.8321, 0.4988, 0.5715], ["N", 0.0025, 0.8329, 0.5724], ["N", 0.0012, 0.3347, 0.572], ["Ga", 0.1673, 0.6673, 0.5323], ["Ga", 0.3337, 0.9991, 0.5317], ["Ga", 0.1664, 0.1664, 0.5317], ["Ga", 0.3331, 0.5002, 0.5316], ["Ga", 0.4998, 0.8329, 0.5322], ["Ga", 0.5001, 0.3332, 0.5314], ["Ga", 0.6662, 0.6674, 0.5315], ["Ga", 0.8323, 0.9992, 0.5317], ["Ga", 0.6664, 0.1659, 0.5315], ["Ga", 0.8334, 0.4998, 0.5311], ["Ga", 0.0013, 0.8339, 0.5317], ["Ga", 0.0003, 0.3337, 0.5315], ["N", 0.0, 0.5, 0.5182], ["N", 0.1667, 0.8333, 0.5182], ["N", 0.0, 0.0, 0.5182], ["N", 0.1667, 0.3333, 0.5182], ["N", 0.3333, 0.6667, 0.5182], ["N", 0.3333, 0.1667, 0.5182], ["N", 0.5, 0.5, 0.5182], ["N", 0.6667, 0.8333, 0.5182], ["N", 0.5, 0.0, 0.5182], ["N", 0.6667, 0.3333, 0.5182], ["N", 0.8333, 0.6667, 0.5182], ["N", 0.8333, 0.1667, 0.5182], ["Ga", 0.0, 0.5, 0.4773], ["Ga", 0.1667, 0.8333, 0.4773], ["Ga", 0.0, 0.0, 0.4773], ["Ga", 0.1667, 0.3333, 0.4773], ["Ga", 0.3333, 0.6667, 0.4773], ["Ga", 0.3333, 0.1667, 0.4773], ["Ga", 0.5, 0.5, 0.4773], ["Ga", 0.6667, 0.8333, 0.4773], ["Ga", 0.5, 0.0, 0.4773], ["Ga", 0.6667, 0.3333, 0.4773], ["Ga", 0.8333, 0.6667, 0.4773], ["Ga", 0.8333, 0.1667, 0.4773], ["N", 0.1667, 0.6667, 0.4639], ["N", 0.3333, 1.0, 0.4639], ["N", 0.1667, 0.1667, 0.4639], ["N", 0.3333, 0.5, 0.4639], ["N", 0.5, 0.8333, 0.4639], ["N", 0.5, 0.3333, 0.4639], ["N", 0.6667, 0.6667, 0.4639], ["N", 0.8333, 1.0, 0.4639], ["N", 0.6667, 0.1667, 0.4639], ["N", 0.8333, 0.5, 0.4639], ["N", 0.0, 0.8333, 0.4639], ["N", 1.0, 0.3333, 0.4639], ["Ga", 0.1667, 0.6667, 0.4231], ["Ga", 0.3333, 1.0, 0.4231], ["Ga", 0.1667, 0.1667, 0.4231], ["Ga", 0.3333, 0.5, 0.4231], ["Ga", 0.5, 0.8333, 0.4231], ["Ga", 0.5, 0.3333, 0.4231], ["Ga", 0.6667, 0.6667, 0.4231], ["Ga", 0.8333, 1.0, 0.4231], ["Ga", 0.6667, 0.1667, 0.4231], ["Ga", 0.8333, 0.5, 0.4231], ["Ga", 0.0, 0.8333, 0.4231], ["Ga", 1.0, 0.3333, 0.4231], ["N", 0.0, 0.5, 0.4097], ["N", 0.1667, 0.8333, 0.4097], ["N", 0.0, 0.0, 0.4097], ["N", 0.1667, 0.3333, 0.4097], ["N", 0.3333, 0.6667, 0.4097], ["N", 0.3333, 0.1667, 0.4097], ["N", 0.5, 0.5, 0.4097], ["N", 0.6667, 0.8333, 0.4097], ["N", 0.5, 0.0, 0.4097], ["N", 0.6667, 0.3333, 0.4097], ["N", 0.8333, 0.6667, 0.4097], ["N", 0.8333, 0.1667, 0.4097], ["Ga", 0.0, 0.5, 0.3689], ["Ga", 0.1667, 0.8333, 0.3689], ["Ga", 0.0, 0.0, 0.3689], ["Ga", 0.1667, 0.3333, 0.3689], ["Ga", 0.3333, 0.6667, 0.3689], ["Ga", 0.3333, 0.1667, 0.3689], ["Ga", 0.5, 0.5, 0.3689], ["Ga", 0.6667, 0.8333, 0.3689], ["Ga", 0.5, 0.0, 0.3689], ["Ga", 0.6667, 0.3333, 0.3689], ["Ga", 0.8333, 0.6667, 0.3689], ["Ga", 0.8333, 0.1667, 0.3689], ["N", 0.1667, 0.6667, 0.3555], ["N", 0.3333, 1.0, 0.3555], ["N", 0.1667, 0.1667, 0.3555], ["N", 0.3333, 0.5, 0.3555], ["N", 0.5, 0.8333, 0.3555], ["N", 0.5, 0.3333, 0.3555], ["N", 0.6667, 0.6667, 0.3555], ["N", 0.8333, 1.0, 0.3555], ["N", 0.6667, 0.1667, 0.3555], ["N", 0.8333, 0.5, 0.3555], ["N", 0.0, 0.8333, 0.3555], ["N", 1.0, 0.3333, 0.3555], ["H", 0.3333, 1.0, 0.3342], ["H", 0.1667, 0.1667, 0.3342], ["H", 0.3333, 0.5, 0.3342], ["H", 0.5, 0.8333, 0.3342], ["H", 0.6667, 0.6667, 0.3342], ["H", 0.6667, 0.1667, 0.3342], ["H", 0.8333, 0.5, 0.3342], ["H", 0.0, 0.8333, 0.3342], ["H", 1.0, 0.3333, 0.3342], ["Ga", 0.0004, 0.503, 0.0005], ["Ga", 0.1657, 0.8352, 0.0026], ["Ga", 0.9975, 0.0021, 0.9989], ["Ga", 0.1706, 0.3359, 0.9987], ["Ga", 0.3311, 0.6675, 0.0004], ["Ga", 0.3336, 0.1658, 0.9978], ["Ga", 0.5051, 0.5009, 0.9982], ["Ga", 0.6607, 0.8307, 0.9985], ["Ga", 0.5006, 0.0014, 0.0033], ["Ga", 0.6706, 0.3383, 0.0019], ["Ga", 0.8344, 0.6677, 0.0014], ["Ga", 0.8332, 0.1673, 0.0012], ["N", 0.1664, 0.6675, 0.0143], ["N", 0.3335, 0.0038, 0.0142], ["N", 0.1684, 0.1674, 0.012], ["N", 0.3363, 0.5021, 0.0128], ["N", 0.4973, 0.8324, 0.0138], ["N", 0.4984, 0.3311, 0.0126], ["N", 0.667, 0.6677, 0.0136], ["N", 0.8304, 0.999, 0.0133], ["N", 0.6689, 0.1701, 0.0146], ["N", 0.836, 0.5026, 0.0148], ["N", 0.9991, 0.8375, 0.0134], ["N", 0.0028, 0.3353, 0.0122], ["Ga", 0.1669, 0.6665, 0.0546], ["Ga", 0.3333, 0.0015, 0.0546], ["Ga", 0.1672, 0.1667, 0.0534], ["Ga", 0.3341, 0.5002, 0.0536], ["Ga", 0.5, 0.8324, 0.0544], ["Ga", 0.499, 0.3329, 0.0537], ["Ga", 0.6662, 0.6667, 0.0539], ["Ga", 0.8326, 0.999, 0.0539], ["Ga", 0.6675, 0.1676, 0.0549], ["Ga", 0.834, 0.5007, 0.0549], ["Ga", 0.9993, 0.8342, 0.0543], ["Ga", 0.001, 0.3338, 0.0537], ["N", 0.0, 0.5, 0.0676], ["N", 0.1667, 0.8333, 0.0676], ["N", 0.0, 0.0, 0.0676], ["N", 0.1667, 0.3333, 0.0676], ["N", 0.3333, 0.6667, 0.0676], ["N", 0.3333, 0.1667, 0.0676], ["N", 0.5, 0.5, 0.0676], ["N", 0.6667, 0.8333, 0.0676], ["N", 0.5, 0.0, 0.0676], ["N", 0.6667, 0.3333, 0.0676], ["N", 0.8333, 0.6667, 0.0676], ["N", 0.8333, 0.1667, 0.0676], ["Ga", 0.0, 0.5, 0.1084], ["Ga", 0.1667, 0.8333, 0.1084], ["Ga", 0.0, 0.0, 0.1084], ["Ga", 0.1667, 0.3333, 0.1084], ["Ga", 0.3333, 0.6667, 0.1084], ["Ga", 0.3333, 0.1667, 0.1084], ["Ga", 0.5, 0.5, 0.1084], ["Ga", 0.6667, 0.8333, 0.1084], ["Ga", 0.5, 0.0, 0.1084], ["Ga", 0.6667, 0.3333, 0.1084], ["Ga", 0.8333, 0.6667, 0.1084], ["Ga", 0.8333, 0.1667, 0.1084], ["N", 0.1667, 0.6667, 0.1218], ["N", 0.3333, 1.0, 0.1218], ["N", 0.1667, 0.1667, 0.1218], ["N", 0.3333, 0.5, 0.1218], ["N", 0.5, 0.8333, 0.1218], ["N", 0.5, 0.3333, 0.1218], ["N", 0.6667, 0.6667, 0.1218], ["N", 0.8333, 1.0, 0.1218], ["N", 0.6667, 0.1667, 0.1218], ["N", 0.8333, 0.5, 0.1218], ["N", 0.0, 0.8333, 0.1218], ["N", 1.0, 0.3333, 0.1218], ["Ga", 0.1667, 0.6667, 0.1627], ["Ga", 0.3333, 1.0, 0.1627], ["Ga", 0.1667, 0.1667, 0.1627], ["Ga", 0.3333, 0.5, 0.1627], ["Ga", 0.5, 0.8333, 0.1627], ["Ga", 0.5, 0.3333, 0.1627], ["Ga", 0.6667, 0.6667, 0.1627], ["Ga", 0.8333, 1.0, 0.1627], ["Ga", 0.6667, 0.1667, 0.1627], ["Ga", 0.8333, 0.5, 0.1627], ["Ga", 0.0, 0.8333, 0.1627], ["Ga", 1.0, 0.3333, 0.1627], ["N", 0.0, 0.5, 0.176], ["N", 0.1667, 0.8333, 0.176], ["N", 0.0, 0.0, 0.176], ["N", 0.1667, 0.3333, 0.176], ["N", 0.3333, 0.6667, 0.176], ["N", 0.3333, 0.1667, 0.176], ["N", 0.5, 0.5, 0.176], ["N", 0.6667, 0.8333, 0.176], ["N", 0.5, 0.0, 0.176], ["N", 0.6667, 0.3333, 0.176], ["N", 0.8333, 0.6667, 0.176], ["N", 0.8333, 0.1667, 0.176], ["Ga", 0.0, 0.5, 0.2169], ["Ga", 0.1667, 0.8333, 0.2169], ["Ga", 0.0, 0.0, 0.2169], ["Ga", 0.1667, 0.3333, 0.2169], ["Ga", 0.3333, 0.6667, 0.2169], ["Ga", 0.3333, 0.1667, 0.2169], ["Ga", 0.5, 0.5, 0.2169], ["Ga", 0.6667, 0.8333, 0.2169], ["Ga", 0.5, 0.0, 0.2169], ["Ga", 0.6667, 0.3333, 0.2169], ["Ga", 0.8333, 0.6667, 0.2169], ["Ga", 0.8333, 0.1667, 0.2169], ["N", 0.1667, 0.6667, 0.2302], ["N", 0.3333, 1.0, 0.2302], ["N", 0.1667, 0.1667, 0.2302], ["N", 0.3333, 0.5, 0.2302], ["N", 0.5, 0.8333, 0.2302], ["N", 0.5, 0.3333, 0.2302], ["N", 0.6667, 0.6667, 0.2302], ["N", 0.8333, 1.0, 0.2302], ["N", 0.6667, 0.1667, 0.2302], ["N", 0.8333, 0.5, 0.2302], ["N", 0.0, 0.8333, 0.2302], ["N", 1.0, 0.3333, 0.2302], ["H", 0.3333, 1.0, 0.2515], ["H", 0.1667, 0.1667, 0.2515], ["H", 0.3333, 0.5, 0.2515], ["H", 0.5, 0.8333, 0.2515], ["H", 0.6667, 0.6667, 0.2515], ["H", 0.6667, 0.1667, 0.2515], ["H", 0.8333, 0.5, 0.2515], ["H", 0.0, 0.8333, 0.2515], ["H", 1.0, 0.3333, 0.2515], ["Ga", 0.3505, 0.5057, 0.9474], ["O", 0.7957, 0.5111, 0.6754], ["N", 0.4315, 0.341, 0.8948], ["O", 0.3111, 0.6527, 0.9609], ["O", 0.3306, 0.6478, 0.6268], ["Mg", 0.4672, 0.7913, 0.927], ["O", 0.0742, 0.8512, 0.772], ["O", 0.8647, 0.8188, 0.6737], ["N", 0.8849, 0.5783, 0.798], ["O", 0.5392, 0.1288, 0.7281], ["Mg", 0.5672, 0.1058, 0.8232], ["Ga", 0.6674, 0.8122, 0.7405], ["Ga", 0.8974, 0.0887, 0.7588], ["O", 0.5439, 0.1268, 0.8634], ["O", 0.1786, 0.0743, 0.6691], ["O", 0.166, 0.3362, 0.6239], ["O", 0.0751, 0.2118, 0.7522], ["O", 0.3988, 0.5946, 0.9138], ["Ga", 0.2433, 0.9777, 0.7939], ["O", 0.3514, 0.5675, 0.8569], ["Ga", 0.6653, 0.1763, 0.9492], ["N", 0.956, 0.7455, 0.8659], ["O", 0.0732, 0.9448, 0.8178], ["O", 0.7937, 0.018, 0.911], ["Mg", 0.5061, 0.3262, 0.6387], ["O", 0.3555, 0.1543, 0.622], ["O", 0.2277, 0.8091, 0.7295], ["Ga", 0.8152, 0.9916, 0.9475], ["O", 0.8467, 0.1832, 0.6233], ["O", 0.3517, 0.4304, 0.6744], ["Ga", 0.4843, 0.2358, 0.7483], ["Mg", 0.424, 0.5706, 0.7049], ["O", 0.6565, 0.3741, 0.7631], ["Mg", 0.4982, 0.8258, 0.6487], ["Mg", 0.8817, 0.3702, 0.8512], ["N", 0.5134, 0.5022, 0.9585], ["Mg", 0.3278, 0.2511, 0.6874], ["O", 0.7819, 0.4774, 0.86], ["O", 0.8404, 0.2254, 0.8774], ["Mg", 0.6829, 0.1406, 0.7529], ["O", 0.787, 0.7785, 0.7642], ["Ga", 0.1697, 0.6918, 0.9439], ["O", 0.0422, 0.3651, 0.8295], ["O", 0.3302, 0.1676, 0.7748], ["O", 0.0059, 0.5336, 0.9622], ["Ga", 0.9333, 0.136, 0.886], ["Ga", 0.1073, 0.7372, 0.8824], ["Mg", 0.6033, 0.3116, 0.8799], ["Ga", 0.9269, 0.8763, 0.7908], ["O", 0.1481, 0.5384, 0.7723], ["O", 0.0405, 0.6368, 0.9145], ["O", 0.8183, 0.6611, 0.6221], ["Ga", 0.7362, 0.9085, 0.8232], ["O", 0.3632, 0.9432, 0.6741], ["Ga", 0.3297, 0.4784, 0.6399], ["O", 0.7668, 0.7369, 0.913], ["O", 0.0367, 0.9582, 0.7224], ["Ga", 0.2587, 0.2195, 0.878], ["O", 0.6836, 0.3323, 0.6244], ["Mg", 0.5638, 0.5817, 0.8237], ["Ga", 0.0245, 0.9359, 0.8545], ["O", 0.1913, 0.8447, 0.6258], ["Ga", 0.7202, 0.398, 0.8001], ["O", 0.3197, 0.8483, 0.9222], ["Mg", 0.5273, 0.3432, 0.9344], ["Mg", 0.1606, 0.6634, 0.6413], ["O", 0.9487, 0.1153, 0.6788], ["Ga", 0.9052, 0.2322, 0.8048], ["Mg", 0.2645, 0.2813, 0.7496], ["O", 0.7704, 0.7517, 0.8206], ["O", 0.7251, 0.4709, 0.9143], ["O", 0.5463, 0.8576, 0.8882], ["O", 0.3995, 0.2924, 0.724], ["Ga", 0.4658, 0.8689, 0.7901], ["O", 0.5057, 0.0211, 0.9649], ["Ga", 0.4255, 0.768, 0.8578], ["Ga", 0.8643, 0.6398, 0.8324], ["Mg", 0.7779, 0.6547, 0.6979], ["O", 0.8081, 0.1515, 0.9623], ["O", 0.3664, 0.4986, 0.8015], ["Ga", 0.6869, 0.1626, 0.6387], ["Mg", 0.005, 0.1699, 0.6408], ["O", 0.5746, 0.4099, 0.8178], ["Ga", 0.3433, 0.9894, 0.9461], ["O", 0.2684, 0.7956, 0.863], ["N", 0.6544, 0.8263, 0.9588], ["Mg", 0.0966, 0.6731, 0.7832], ["N", 0.873, 0.0368, 0.7985], ["Ga", 0.6778, 0.6736, 0.9466], ["O", 0.6802, 0.1233, 0.6763], ["Ga", 0.8333, 0.5162, 0.6395], ["Mg", 0.7858, 0.5947, 0.7592], ["Mg", 0.9431, 0.5128, 0.6999], ["O", 0.825, 0.653, 0.963], ["O", 0.7618, 0.2694, 0.8191], ["O", 0.4809, 0.4757, 0.6226], ["O", 0.9097, 0.6419, 0.7264], ["Mg", 0.382, 0.2589, 0.8133], ["O", 0.8754, 0.2567, 0.7684], ["Mg", 0.3434, 0.0031, 0.8594], ["Ga", 0.8218, 0.8222, 0.6377], ["O", 0.99, 0.0297, 0.9606], ["Ga", 0.0712, 0.8225, 0.7327], ["O", 0.1074, 0.198, 0.9008], ["O", 0.1828, 0.8442, 0.9646], ["O", 0.2979, 0.4723, 0.7372], ["O", 0.9681, 0.9878, 0.6231], ["Ga", 0.2765, 0.0093, 0.6482], ["N", 0.5477, 0.864, 0.8272], ["O", 0.9234, 0.3323, 0.7122], ["O", 0.8779, 0.9771, 0.8607], ["O", 0.6933, 0.3466, 0.9631], ["O", 0.9877, 0.5234, 0.6235], ["O", 0.5786, 0.1719, 0.9173], ["Ga", 0.832, 0.1464, 0.7013], ["O", 0.2822, 0.8275, 0.7951], ["O", 0.624, 0.6638, 0.7172], ["N", 0.7521, 0.0109, 0.7324], ["Ga", 0.5117, 0.106, 0.691], ["O", 0.5348, 0.002, 0.6247], ["O", 0.6231, 0.6282, 0.8676], ["O", 0.3696, 0.0798, 0.8226], ["O", 0.4214, 0.7343, 0.686], ["Ga", 0.3287, 0.5765, 0.7685], ["Ga", 0.4479, 0.5158, 0.8847], ["O", 0.4763, 0.2241, 0.6717], ["O", 0.6591, 0.8187, 0.6264], ["O", 0.3288, 0.1485, 0.9564], ["Ga", 0.2326, 0.4278, 0.83], ["Ga", 0.7777, 0.6147, 0.8865], ["O", 0.4929, 0.7544, 0.7645], ["Mg", 0.1552, 0.1713, 0.94], ["Mg", 0.0564, 0.3789, 0.7452], ["O", 0.198, 0.3431, 0.9601], ["Ga", 0.8573, 0.5274, 0.9422], ["Mg", 0.6444, 0.0745, 0.8891], ["O", 0.2566, 0.28, 0.8416], ["O", 0.1915, 0.0261, 0.8753], ["Ga", 0.0074, 0.9887, 0.6873], ["Ga", 0.2816, 0.7708, 0.6966], ["O", 0.1183, 0.6376, 0.6799], ["Mg", 0.715, 0.8365, 0.8867], ["O", 0.5648, 0.0556, 0.7842]]}, "definitions": "The barrier for holes is the channel's valence edge less the insulator's, and that for electrons is the insulator's conduction edge less the channel's. By our own rule, the glass's valence edge passes over one filled level for every 20 anions, which in oxides usually puts it 0.2 to 0.7 eV under the highest, and with nitrogen can put it further. Its conduction edge passes over up to as many empty levels that are spread over fewer than ten atoms.", "run_times": ["r²SCAN and HSE06 on the channel's crystal (4 atoms): 11 s on 16 vCPUs (Intel Xeon).", "melt, quench and vibrations of the glass with PET-MAD, 6 runs (130 atoms): 2,520 to 3,074 s each on 4 vCPUs (AMD EPYC).", "r²SCAN relaxation of the glass in the DFT code, 6 runs (130 atoms): 175 to 736 s each on 16 vCPUs (Intel Xeon).", "levels of the glass in the DFT code, once with HSE06 and twice with dielectric-dependent PBE0, 6 runs (130 atoms): 606 to 897 s each on 16 vCPUs (Intel Xeon).", "melt and quench of the insulator on the channel with PET-MAD, 10 runs (311 atoms): 611 to 3,548 s each on 16 vCPUs (AMD EPYC, Intel Xeon).", "r²SCAN relaxation of the stack in the DFT code, 10 runs (401 atoms): 311 to 645 s each on 16 vCPUs (AMD EPYC, Intel Xeon)."]}